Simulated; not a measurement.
{"step": "Rh(C2H5)(PF3)2* + H* → Rh(PF3)2* + C2H6*", "face": "Rh(111)", "about": "Part of a network of reactions for the thermal atomic layer deposition of Rh on itself. The slab was cut from the crystal at rev-vdW-DF2's lattice (a = 3.811 Å), and is 6.6 Å thick, with its lowest 50% of atoms held. In rev-vdW-DF2's tests of this slab with Cl, CO and an adatom, a finer k-mesh than the energies' moved an energy of adsorption by up to 0.01 eV (0.6%), a wider cell (where the site was the same) by 0.04 eV (2.1%), and more held layers by 0.06 eV (3.0%), where the percentages are of those energies' mean size. The clean slab has no moment in rev-vdW-DF2, but r²SCAN+rVV10 has a magnetic state that is 3 meV an atom lower, which isn't used.", "method": "Plane-wave PAW DFT in our DFT code. rev-vdW-DF2 made the structures and vibrations, from starts that learned potentials proposed, and r²SCAN+rVV10, optB88-vdW and RPBE are single points on those structures. optB88-vdW is close kin to rev-vdW-DF2, so their agreement shows little, and RPBE has no dispersion, so it binds large fragments too weakly. A star marks what is adsorbed. Each fragment is alone in its cell on a clean face, where a film that grows is crowded and rough. Energies are electronic, with no zero-point energy unless they say so. The slab is Rh100, with its lowest 50 atoms held, in a cell of 1.57 nm² by 25 Å, with a dipole correction. Its k-mesh is 2×2 shifted for structures and 3×3 for energies, which are extrapolated from a Gaussian smearing of 0.2 eV. Each energy had a search for lower electronic states. rev-vdW-DF2's also tested for a magnet, and the other methods have spin only where it found one. Wavenumbers are with the slab held still, so by the reduced mass the stretch of a bond to one of its atoms is too low, by up to about half where that atom is much the lighter. Reactants and products are each at their lowest found, and apart, from runs that aren't among those timed here. Atoms count as bonded within 1.22 times the sum of their covalent radii plus 0.1 Å, and hollows of different stacking aren't told apart.", "search": "The learned potential PET-MAD began 18 scans and 40 guesses with the bonds half made, and refined the lowest, which it also tried at 24 other places. Another learned potential climbed from 32 copies of the lowest tops. DFT tried 4 of the lowest paths, and a lower one may exist. Moves between sites and conformers are taken to be faster than the step. One calculator jumped between all these structures, which is the likely cause of any warning on its trajectory's energy.", "known_errors": ["Against 15 barriers of small molecules on Ru, Rh, Ir and NiAl, derived from measurements (three are those of functionals that match molecular beams, one of them RPBE), the mean absolute error was 0.41 eV (46% of the mean size) in rev-vdW-DF2, 0.50 (55%) in r²SCAN+rVV10, 0.35 (39%) in optB88-vdW and 0.16 (18%) in RPBE. On average rev-vdW-DF2 put the 7 from the gas 0.56 eV (77%) too low, the 5 splittings on the surface 0.29 eV (31%) too low and the 3 recombinations 0.28 eV (22%) too high. In rev-vdW-DF2, 29 differences between them of over 0.2 eV (0.87 on average) were 58% off, and 86% had the right sign. So rev-vdW-DF2 missed our pass mark (0.2 eV and 25%, with differences under 50% off and 85% right in sign). RPBE met it. Trends between faces are barely tested. No measured case had a halogen, a precursor or a large ligand, or was on Mo or a silicide.", "In all 26 whole reactions that were checked against tabulated enthalpies (of metal halides, carbonyls and RuO₄), all four methods put the way from the gaseous precursor to the film too far uphill, by a mean 1.6 to 1.9 eV a molecule (47% to 57% of the mean size). Their spread doesn't show this error, and how it's shared among the steps is unknown.", "A random 162 steps were searched again on PET-MAD alone, about three times as hard and from another seed. In rev-vdW-DF2 its top was over 0.1 eV lower (about 14% of a typical barrier) in 24, and that much higher in 11. Only 10 of the lower ones were converged saddles that lead to the products, and those were at most 0.5 eV lower.", "As a test of the program alone, VASP made r²SCAN+rVV10 single points on the same structures for 1099 steps of smaller fragments without spin. Its barriers differed from our DFT code's by a mean 0.004 eV (0.6% of their mean size), and by at most 0.03."], "outcome": "The top is a saddle that was converged on DFT's forces, with a negative curvature along its mode. DFT relaxations from its two sides gave the structures before and after it. Those could stop at 0.05 eV/Å, so either may be a shelf and no true minimum.", "top_above_the_reactants_eV": {"rev-vdW-DF2": 0.71, "r²SCAN+rVV10": 0.84, "optB88-vdW": 0.71, "RPBE": 0.66, "range": "0.18 eV, 25% of their mean size (0.13 eV without RPBE)"}, "reaction_energy_eV": {"rev-vdW-DF2": 0.07, "r²SCAN+rVV10": 0.28, "optB88-vdW": -0.03, "RPBE": -0.44, "range": "0.72 eV, 351% of their mean size (0.31 eV without RPBE)", "signs": "differ, but only by RPBE's"}, "rates": {"about": "By transition-state theory, at kT/h over the highest in free energy of the top and the two sides, with no tunnelling, diffusion or count of equivalent paths. Where two fragments meet, a constant is per site, and is to be multiplied by both coverages. The adsorbate's atoms vibrate harmonically on a rigid slab, with imaginary modes and those under 50 cm⁻¹ raised to that, which understates the entropy of what is loosely bound.", "°C": [200, 300, 400], "forward": {"rev-vdW-DF2_zero_point_change_to_the_top_eV": -0.02, "rev-vdW-DF2_prefactor_over_the_top_at_300_°C_per_s": "1.1e+13", "log10_rate_constant_per_s": {"rev-vdW-DF2": [5.7, 7.0, 8.0], "r²SCAN+rVV10": [4.3, 5.9, 7.0], "optB88-vdW": [5.7, 7.0, 7.9], "RPBE": [6.2, 7.5, 8.3], "range": [1.9, 1.6, 1.3], "range_without_RPBE": [1.4, 1.1, 1.0]}}, "backward": {"rev-vdW-DF2_zero_point_change_to_the_top_eV": -0.15, "rev-vdW-DF2_prefactor_over_the_top_at_300_°C_per_s": "1.5e+11", "log10_rate_constant_per_s": {"rev-vdW-DF2": [6.0, 6.9, 7.6], "r²SCAN+rVV10": [6.8, 7.6, 8.1], "optB88-vdW": [4.9, 6.0, 6.8], "RPBE": [1.0, 2.8, 4.1], "range": [5.8, 4.8, 4.0], "range_without_RPBE": [1.9, 1.6, 1.3]}}}, "in_rev-vdW-DF2": {"apart": {"Rh(C2H5)(PF3)2*": "Rh to 3 Rh; P to 1 Rh", "H*": "H to 3 Rh", "Rh(PF3)2*": "Rh to 3 Rh", "C2H6*": "no bond to the slab"}, "along_the_path": {"before": {"eV_against_the_top_on_the_structures_mesh": -0.54, "parting_Rh1–C2_Å": 2.11, "forming_C2–H17_Å": 2.55, "bonded": "Rh to 3 Rh; P to 1 Rh; H to 1 Rh"}, "top": {"eV_against_the_top_on_the_structures_mesh": 0.0, "parting_Rh1–C2_Å": 2.27, "forming_C2–H17_Å": 1.54, "bonded": "Rh to 3 Rh; P to 1 Rh; H to 1 Rh"}, "after": {"eV_against_the_top_on_the_structures_mesh": -0.68, "parting_Rh1–C2_Å": 3.01, "forming_C2–H17_Å": 1.13, "bonded": "Rh to 3 Rh; P to 1 Rh"}}, "at_the_top": {"bonds_to_the_slab_Å": {"Rh1–Rh(s)": [2.53, 2.65, 2.83], "P14–Rh(s)": [2.21], "H17–Rh(s)": [1.89]}, "own_bonds_Å": {"Rh1–C2": 2.27, "C2–C5": 1.51, "Rh1–P10": 2.19, "F9–P10": 1.59, "P10–F11": 1.58, "P10–F12": 1.58, "Rh1–P14": 2.46, "F13–P14": 1.6, "P14–F15": 1.64, "P14–F16": 1.59, "Rh1–H17": 1.76}, "bader_charge_e": -0.02, "bader_charges_e": {"Rh1": 0.05, "C2": -0.14, "C5": 0.03, "F9": -0.79, "P10": 2.41, "F11": -0.8, "F12": -0.8, "F13": -0.79, "P14": 2.29, "F15": -0.79, "F16": -0.8}, "work_function_eV": {"clean": 5.42, "with_it": 5.32}, "d_band_centre_of_the_bonded_atoms_when_clean_eV": -1.77, "largest_move_of_a_slab_atom_Å": 0.23, "wavenumbers_cm-1": "921i 22 31 37 45 52 69 71 80 85 113 129 154 156 183 192 194 205 220 233 263 305 345 349 379 380 480 492 587 626 679 751 786 800 813 821 863 962 1037 1133 1186 1357 1378 1420 1425 1509 2876 2942 2950 2990 3022", "structure_Å": "Rh1 0.00 0.00 2.17; C2 1.45 -1.29 3.35; H3 1.24 -0.63 4.21; H4 2.54 -1.24 3.18; C5 0.99 -2.72 3.51; H6 1.63 -3.24 4.25; H7 -0.06 -2.80 3.85; H8 1.07 -3.28 2.57; F9 -1.55 -0.19 5.05; P10 -1.74 -0.26 3.47; F11 -3.02 0.67 3.38; F12 -2.49 -1.65 3.42; F13 1.52 1.98 3.44; P14 0.38 2.42 2.41; F15 0.90 3.98 2.50; F16 -0.83 2.72 3.40; H17 1.54 -0.81 1.88; Rh(s) -1.24 -0.32 -0.01; Rh(s) 1.56 -0.32 0.05; Rh(s) 0.18 2.05 0.23"}}, "notes": ["Whatever has over nine atoms other than H is in a wider cell than the rest. Each energy is taken against its own cell's clean slab."], "run_times": ["a search for a fragment's poses with the learned potential PET-MAD (116 atoms): 1,093 s on 16 vCPUs (AMD EPYC).", "a search for a step's saddles with the learned potential PET-MAD (117 atoms): 4,185 s on 16 vCPUs (Intel Xeon).", "rev-vdW-DF2 search for a saddle and its ends in our DFT code, with the learned potential PET-MAD choosing the steps, 2 runs (117 atoms): 1,100 to 1,968 s each on 16 vCPUs (AMD EPYC).", "rev-vdW-DF2 relaxation of a slab in our DFT code (100 atoms): 59 s on 16 vCPUs (AMD EPYC).", "rev-vdW-DF2 single point on a slab in our DFT code, with a search for lower electronic states, 3 runs (100 to 117 atoms): 37 to 1,010 s each on 16 vCPUs (AMD EPYC).", "r²SCAN+rVV10 single point on a slab in our DFT code, with a search for lower electronic states, 2 runs (100 to 117 atoms): 352 to 680 s each on 16 vCPUs (AMD EPYC, Intel Xeon).", "optB88-vdW single point on a slab in our DFT code, with a search for lower electronic states, 2 runs (100 to 117 atoms): 75 to 489 s each on 16 vCPUs (AMD EPYC, Intel Xeon).", "RPBE single point on a slab in our DFT code, with a search for lower electronic states, 2 runs (100 to 117 atoms): 57 to 174 s each on 16 vCPUs (AMD EPYC, Intel Xeon).", "searches for saddles and their ends with a learned potential, and not DFT (117 atoms): 25 s on one shared H100.", "rev-vdW-DF2 force constants of an adsorbate by finite differences in our DFT code, 3 runs (117 atoms): 942 to 2,376 s each on 16 vCPUs (AMD EPYC, Intel Xeon)."]}